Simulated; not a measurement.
{"formula": "WFeSi", "space_group": "F-43m", "property": "elastic stiffness", "method": {"name": "r²SCAN, from the stresses under strains of about 1% with the atoms relaxed, at 0 K", "program": "dft", "known_error": "In our tests of r²SCAN on semiconductors and insulators without moments, the bulk modulus was typically 6% from the measured one (167 crystals), and the shear modulus 4%, mostly too high (57). The strained cells have tetrahedra with Blöchl's correction."}, "notes": ["The constants are the independent ones, in Voigt's notation.", "The first three moduli are a polycrystal's, as Hill's means of Reuss's and Voigt's bounds, and they give the sound speeds and the Debye temperature. The hydrostatic bulk modulus is a single crystal's, in the limit of zero pressure. The minimum conductivity is Cahill's estimate of what vibrations alone would carry in the same solid fully disordered, at high temperature, and isn't the crystal's.", "An elastically stable crystal can still have unstable vibrations.", "The values leave out spin–orbit coupling.", "The remaining notes are on the crystal's structure and ground state.", "r²SCAN puts the magnetic metals Cr, Fe and Co too low in energy beside many of their compounds, so one that has been made can seem unstable, most of all where that element is among its competing phases.", "In an intermetallic compound, boride, carbide or silicide of a transition metal, the gap in r²SCAN can be too wide as well as too narrow."], "values": {"bulk_modulus_GPa": 251, "shear_modulus_GPa": 136, "young_modulus_GPa": 347, "poisson_ratio": 0.27, "elastically_stable": true, "elastic_constants_GPa": {"C11": 425, "C12": 165, "C44": 141}, "density_g_per_cm3": 10.6, "hydrostatic_bulk_modulus_GPa": 251, "bulk_modulus_bounds_GPa": [251, 251], "shear_modulus_bounds_GPa": [136, 137], "universal_anisotropy_index": 0.01, "bulk_over_shear_modulus": 1.84, "young_moduli_along_x_y_z_GPa": [333, 333, 333], "linear_compressibilities_along_x_y_z_per_TPa": [1.33, 1.33, 1.33], "longitudinal_sound_speed_km_per_s": 6.39, "transverse_sound_speed_km_per_s": 3.58, "mean_sound_speed_km_per_s": 3.99, "debye_temperature_K": 493, "minimum_lattice_thermal_conductivity_W_per_m_K": 1.3}, "structure": {"cell": {"a": 5.512}, "sites": [["W", "4a", 0, 0, 0], ["Fe", "4c", 0.25, 0.25, 0.25], ["Si", "4b", 0.5, 0.5, 0.5]], "relaxed_in": "r²SCAN", "starting_structure": "a calculated one from the Materials Project"}, "ground_state": {"method": "r²SCAN", "program": "dft", "energy_above_hull_meV_per_atom": 97, "magnetic_order": "none"}, "notes_on_the_results": {"notes": ["The remaining notes are on the crystal's structure and ground state.", "The crystal lies 97 meV per atom above another structure of this formula, one from our own calculations in space group Cmcm."]}, "run_times": {"this_property": ["r²SCAN relaxation in a fixed cell for the elastic constants, 2 runs (3 atoms, 19×19×19 k-mesh, 4 steps): 14 to 17 s each on 16 vCPUs (AMD EPYC)."]}}